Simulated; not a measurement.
{"film": "amorphous In–Ga oxide (In:Ga = 1:1)", "defect": "one H in an oxygen vacancy", "method": "Plane-wave PAW DFT in VASP 6.6.1, with the potentials In_d, Ga_d_GW, Zn, O and H, at 450 eV, in a periodic amorphous cell of about 72 metal atoms, made self-consistent at the one k-point (¼, ¼, ¼). Each run begins with a rough one in PBEsol, which in a charged cell gives a BRMIX warning, as it starts from neutral atoms. Every run is a single point at a structure that r²SCAN relaxed in our DFT code, in a cell that a learned potential had quenched. A defect's structure is a minimum from a search about one site. It needn't be the lowest there, nor its charge the stable one. The cell has one defect for about 100 O, and a uniform background cancels any charge. Its O are matched to the perfect film's by the least movement, which also names any vacant site, and a distance from the defect is from the nearest of that site and its H. r²SCAN and LAK are meta-GGAs, and HSE06 is a screened hybrid. A quadrupole coupling, as NMR sees it, is C_Q = eQV_zz/h, where V_zz is the largest principal value in size of the electric field gradient at the nucleus, with the atoms at rest and no spin. η is that tensor's asymmetry, from 0 to 1, and near 1 the sign of C_Q means little. Q is 2.85783 for ²H, −25.58 for ¹⁷O, 772 for ¹¹⁵In, 107 for ⁷¹Ga and 122 for ⁶⁷Zn, in mb (Pyykkö, Mol. Phys. 116, 1328, 2018), the last good to 8%. The cores are frozen, so their polarisation is left out. The atoms described are any H, any hydroxyl's O, the nearest metal to any H on metal and, where electrons are trapped, the nearby metal or pair of metals whose spheres gain most s electrons in r²SCAN. Beside an H, those must also match the metals that hold the electrons in our DFT code. If that leaves no O or no metal, the most changed one is added, which is that within 4 Å whose 1s level the defect moves most, up or down. In, Ga and Zn count as bonded to O within 2.65, 2.35 and 2.5 Å, and to H within 2.45, 2.2 and 2.25, and H to O within 1.3.", "film's_making": "The film is modelled by 8 cubic, periodic and stoichiometric cells of 180 atoms, with no surface and no hydrogen of their own. A learned potential cooled each from a melt, at 10 K/ps from 1,900 to 700 K, at no pressure. r²SCAN relaxed the cells to zero pressure, though a cube keeps a shear stress of about 1 GPa, and aged them: it put a vacancy (neutral, and +2) or a proton at each O, or a hydride beside each metal atom, relaxed, undid that and relaxed again, and kept any form that was over 0.04 eV lower with no O–O or metal–metal bond. A wider search can still find lower ones. A sputtered or ALD film isn't made so, and its structure may differ.", "known_errors": "Against PySCF's r²SCAN with all electrons in 11 small molecules, the gradients at In, Ga and Zn were on average 10 to 12% too small with the usual potentials, and 2 to 4% with semicore ones, which free the next s and p shells. With either they were about 4% too small at O, and 3% too large at H. In four cells of amorphous InGaZnO₄, semicore potentials raised In's by 10%, Ga's by 9% and Zn's by 4%. No value here is corrected for that. In five defects' cells with the usual potentials, a cutoff of 600 eV or four k-points moved an element's in r²SCAN by under 1% on average. No larger cell was tried, and no second code has repeated a film.", "lab_check": "Against seven measured couplings of Zn, Ga and O in crystalline oxides and hydroxides, r²SCAN's median miss was 20%, which misses our bar of 15%, LAK's 20% and HSE06's 18%. r²SCAN's were 20 to 26% too small at three Ga, 43% at the one Zn, and up to 17% too large at three O. With semicore potentials, which we tried afterwards, its median miss was 18%. We found none at In or H, or in a film.", "series": "Quadrupole couplings: single H atoms in oxygen vacancies in amorphous In–Ga oxide (In:Ga = 1:1)", "cell": {"name": "cell 2, site 170", "atoms_with_no_defect": "In36 Ga36 O108", "side_Å": 13.21, "film's_density_g/cm³": 6.02}, "charge": "−1", "hydrogen_is": "H on metal", "metals_about_the_vacant_site_in_the_perfect_film": "In2Ga", "atoms_within_4_Å_of_the_defect_or_described_below,_by_their_numbers_in_this_cell,_xyz_in_Å": "the vacant site: -0.30 0.33 0.00; H 179: 0.00 0.00 0.00; Ga 70: -0.48 -0.48 1.43; In 11: 1.86 0.81 -0.55; O 89: -0.93 1.94 -1.42; In 30: -2.18 1.76 0.29; O 149: -1.73 0.66 2.05; O 116: 2.44 -1.08 0.33; O 146: -1.34 -2.10 1.20; O 134: -3.04 -0.11 -0.24; O 107: 0.93 -0.42 2.64; Ga 45: 0.44 -1.45 -2.43; O 106: 1.85 -0.30 -2.37; O 140: -0.90 3.25 0.82; O 81: 0.23 -2.83 -1.26; In 5: 0.52 3.29 -0.72; O 78: -1.17 -0.65 -2.91; Ga 66: -1.40 1.15 -2.99; Ga 40: 2.29 -1.62 2.10; Ga 36: -3.12 -1.66 0.72", "about_this_form": ["A wider search in r²SCAN has since found a lower form at this site and charge.", "Its H is bonded as at charge +1, and metals nearby trap the two further electrons. Except in Ga-rich films with no In, such forms nearly always lie over their site's form at +1 in HSE06, even with the Fermi level at the conduction edge."], "nuclei": [{"nucleus": "²H of atom 179", "is": "an H on metal", "neighbours_(and_how_many_O_each_metal_has)": "Ga at 1.58 Å (3 O), In at 2.11 Å (3 O); nearest O at 2.58 and 2.68 Å", "C_Q_MHz": {"r²SCAN": 0.077, "LAK": 0.08, "HSE06": 0.078}, "η": {"r²SCAN": 0.15, "LAK": 0.15, "HSE06": 0.16}}, {"nucleus": "¹⁷O of atom 89", "is": "the most changed O within 4 Å", "neighbours_(and_how_many_O_each_metal_has)": "Ga at 1.82 Å (4 O), In at 2.10 Å (3 O), In at 2.13 Å (5 O)", "from_the_defect_Å": 2.24, "in_the_perfect_film": "Ga at 1.86 Å (4 O), In at 2.11 Å (5 O), In at 2.17 Å (5 O)", "moved_from_there_Å": 1.64, "in_the_perfect_film_in_r²SCAN": {"C_Q_MHz": 5.48, "η": 0.07}, "C_Q_MHz": {"r²SCAN": 4.67, "LAK": 4.34, "HSE06": 4.89}, "η": {"r²SCAN": 0.27, "LAK": 0.28, "HSE06": 0.28}}, {"nucleus": "⁷¹Ga of atom 70", "is": "the nearest metal to an H on metal", "neighbours": "O at 1.81, 1.85 and 1.86 Å; H at 1.58 Å; nearest metal Ga at 2.98 Å", "from_the_defect_Å": 1.58, "in_the_perfect_film": "O at 1.81, 1.85, 1.85 and 1.86 Å; nearest metal Ga at 2.85 Å", "moved_from_there_Å": 0.2, "in_the_perfect_film_in_r²SCAN": {"C_Q_MHz": 11.2, "η": 0.23}, "C_Q_MHz": {"r²SCAN": -9.1, "LAK": -8.9, "HSE06": -9.2}, "η": {"r²SCAN": 0.42, "LAK": 0.43, "HSE06": 0.42}}, {"nucleus": "¹¹⁵In of atom 11", "is": "a metal with a share of the trapped electrons", "neighbours": "O at 2.12, 2.14 and 2.16 Å; H at 2.11 Å; nearest metal In at 2.83 Å", "from_the_defect_Å": 2.11, "in_the_perfect_film": "O at 2.05, 2.06, 2.13, 2.17 and 2.20 Å; nearest metal Ga at 3.07 Å", "moved_from_there_Å": 0.27, "s_electrons_gained_in_r²SCAN": 0.14, "in_the_perfect_film_in_r²SCAN": {"C_Q_MHz": -144, "η": 0.61}, "C_Q_MHz": {"r²SCAN": 271, "LAK": -278, "HSE06": -286}, "η": {"r²SCAN": 0.97, "LAK": 0.96, "HSE06": 0.98}}, {"nucleus": "¹¹⁵In of atom 5", "is": "a metal with a share of the trapped electrons", "neighbours": "O at 2.08, 2.10 and 2.10 Å; nearest metal In at 2.83 Å", "from_the_defect_Å": 3.16, "in_the_perfect_film": "O at 2.08, 2.11, 2.12, 2.22 and 2.26 Å; nearest metal Ga at 2.97 Å", "moved_from_there_Å": 1.16, "s_electrons_gained_in_r²SCAN": 0.12, "in_the_perfect_film_in_r²SCAN": {"C_Q_MHz": 185, "η": 0.56}, "C_Q_MHz": {"r²SCAN": 324, "LAK": 325, "HSE06": 340}, "η": {"r²SCAN": 0.27, "LAK": 0.19, "HSE06": 0.26}}], "other_atoms_within_4_Å": {"columns": "the atom (and its neighbours), its distance from the defect in Å, C_Q in MHz in the perfect film in r²SCAN, the same here in r²SCAN, LAK and HSE06, and η here in r²SCAN", "rows": ["In 30 (5 O, was 6 O) 2.38 -349 -262 -260 -275 0.90", "O 149 (In2Ga, was In2Ga2) 2.52 -2.04 4.77 4.48 5.00 0.48", "O 116 (In2Ga) 2.68 4.81 5.00 4.69 5.20 0.55", "O 146 (InGa2, was In2Ga2) 2.76 4.36 5.08 4.73 5.29 0.20", "O 134 (In2Ga) 2.78 -4.58 -5.51 -5.27 -5.67 0.86", "O 107 (Ga3) 2.83 5.94 5.44 5.05 5.67 0.38", "Ga 45 (4 O) 2.86 21.4 20.6 20.6 21.4 0.55", "O 106 (In2Ga) 3.02 4.89 5.77 5.35 6.03 0.40", "O 140 (In2Ga) 3.09 5.91 4.97 4.56 5.25 0.12", "O 81 (In2Ga) 3.11 5.23 5.16 4.87 5.33 0.39", "O 78 (InGa2) 3.19 4.93 4.32 4.00 4.51 0.56", "Ga 66 (4 O) 3.29 18.0 15.6 15.7 16.2 0.41", "Ga 40 (4 O) 3.51 -19.5 -19.1 -19.3 -20.0 0.88", "Ga 36 (4 O, was 5 O) 3.52 -23.3 -18.9 -18.9 -19.7 0.15"]}, "run_times": ["r²SCAN ground state, with core levels and field gradients, in VASP, 2 runs (180 atoms): 407 to 1,005 s each on 16 vCPUs (AMD EPYC).", "LAK ground state, with core levels and field gradients, in VASP (180 atoms): 1,124 s on 16 vCPUs (AMD EPYC).", "HSE06 ground state, with core levels and field gradients, in VASP (180 atoms): 3,700 s on 16 vCPUs (AMD EPYC)."]}